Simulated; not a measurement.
{"material": "Nb on AlGaN₂(10-10)", "family": "contacts to nitride semiconductors", "design": {"semiconductor": "AlGaN2", "face": "(10-10)", "contact": "Nb"}, "name": "Nb on AlGaN₂(10-10)", "semiconductor": "AlGaN2", "semiconductor_face": "(10-10)", "contact": "Nb", "contact_structure": "bcc", "contact_space_group": "Im-3m", "spin": "none, so any magnetic order is left out", "terminating_element": null, "segregated_element": null, "method": "Periodic cells of alternating semiconductor and contact, each with two interfaces and its own orientation of the contact, which takes the strain. The learned potential PET-MAD chose each cell's endings and arrangement. Our DFT code then relaxed all but the semiconductor's middle in r²SCAN (PAW, 480 eV). A barrier joins r²SCAN's Fermi level to the bulk's HSE06 band edges through the electrostatic potential in that middle, with spin–orbit coupling in the valence edge. It is the named face's, and the interface energy is the mean of that face's and the opposite one's. The interface energy is against the bulk semiconductor and the strained contact, whose strain energy is the learned potential's, at the chemical potentials given, which are in the middle of any range that is left free, and against the pure element for any added atoms. That with no reservoir has each cell at the potentials that favour it least, of those that the two crystals allow with the difference between the two mixed elements held as given. A relaxation has settled once its forces are under 0.12 eV/Å and the next step promises under 0.03 eV, or once they are under 0.35 eV/Å and two steps have gained under 0.03 eV.", "check_against_measurements": {"summary": "This method failed its comparison with measurements on such contacts. Against published electron barriers of 13 contacts on GaN and AlN, it was 1.16 eV off (root mean square), though studies of n-type and p-type layers differ by more than that among themselves. Within one study, the difference between two contacts was 1.00 eV off, which is worse than the 0.42 eV of predicting none. AlGaN₂, BN, most compounds and interface energies are unchecked. That comparison came before the search was made to favour stoichiometric faces, and a rerun of most of its cases was still worse than predicting none. The calculated gaps of GaN and AlN are 3.15 and 5.61 eV, against a measured 3.43 (Liu et al., MRS Proceedings) and 6.02 (Physical Review B 82, 075208, 2010). So these values are this method's, and aren't known to be a real contact's.", "properties": {}}, "notes": ["this face is nonpolar, but the ordered crystal's two sides differ, so the barrier is one side's, and is rough, as the potential's slope in the semiconductor's middle is followed in a straight line to the face", "every interface is clean and at 0 K; the search lets the outer 3 to 4 Å of each crystal mix, which for a reactive metal can take up most or all of the contact, as that may be only 11 Å thick", "the search is short and can miss the lowest arrangement, and the barriers have no image lowering or band bending", "the k-mesh is shifted to leave out the zone's centre, so states at a band's very edge aren't sampled; a negative barrier means that the Fermi level lies in the band, and its size is rough", "VASP supplied the band edges' small steps from the k-mesh to the true extrema, and the spin–orbit shift", "the two mixed elements' chemical potentials differ as the energies of formation of AlN and GaN do, or as nearly as the contact allows", "in choosing the cells, any more or less N than a stoichiometric face has was priced at whichever end of the semiconductor's range of chemical potentials favours it least", "AlGaN₂ is an ordered crystal, which stands for the alloy with equal parts"], "caution": "Some of these results are doubtful; see the notes after them.", "electron_barrier_eV": 1.69, "hole_barrier_eV": 2.49, "hse06_band_gap_eV": 4.18, "interface_energy_J_per_m2": 0.43, "interface_energy_with_no_reservoir_J_per_m2": 0.73, "values_are": "means over the cells", "cells_without_a_result": 0, "barrier_standard_error_eV": 0.14, "barrier_standard_error_is": "from the 0.27 eV by which such a contact's cells usually scatter", "chemical_potentials_against_the_elements_eV": {"Al": -2.6, "Ga": -0.65, "N": -0.65, "Nb": 0.0}, "cells": [{"contact_face": "(310)", "contact_strains_percent": [-2.4, -4.8], "area_angstrom2": 64.1, "formula": "Al36Ga39N80Nb43", "electron_barrier_eV": 1.83, "hole_barrier_eV": 2.35, "interface_energy_J_per_m2": 0.2, "rough_electron_barrier_at_the_opposite_face_eV": 1.18, "k_mesh": [4, 4, 1], "largest_force_eV_per_angstrom": 0.089, "relaxation_settled": true, "thickest_mixed_layer_angstrom": 0.7, "contact_atoms": 43, "contact_atoms_over_3.6_angstrom_from_the_semiconductors": 22, "structure_from_the_learned_potential": {"lattice_angstrom": [[6.291, 0.0, 0.0], [0.0, 10.195, 0.0], [-1.573, 4.133, 38.27]], "species": ["Nb", "Nb", "Nb", "Nb", "Nb", "Nb", "Nb", "Nb", "N", "N", "Nb", "Nb", "Nb", "Ga", "Ga", "N", "N", "N", "N", "Ga", "N", "N", "Al", "Al", "N", "N", "Al", "Al", "N", "N", "Ga", "Ga", "N", "N", "Ga", "Ga", "Al", "Al", "N", "N", "N", "N", "Al", "Al", "N", "N", "N", "N", "Ga", "Ga", "Ga", "Ga", "Al", "N", "Al", "N", "Al", "N", "Al", "N", "Ga", "N", "Ga", "N", "Ga", "N", "Ga", "N", "Al", "N", "Al", "N", "Al", "N", "Al", "N", "Ga", "N", "Ga", "N", "Ga", "N", "Ga", "N", "Al", "N", "Al", "N", "Al", "N", "Al", "N", "Ga", "N", "Ga", "N", "Ga", "N", "Ga", "N", "Al", "N", "Al", "N", "Al", "N", "Al", "N", "Ga", "N", "Ga", "N", "Ga", "N", "Ga", "N", "Al", "N", "Al", "N", "Al", "N", "Al", "N", "Ga", "N", "Ga", "N", "Ga", "N", "Ga", "N", "Al", "Al", "Al", "Al", "N", "N", "N", "N", "N", "N", "N", "N", "Ga", "Ga", "Ga", "Ga", "Al", "Al", "Al", "Al", "N", "N", "N", "N", "N", "N", "N", "N", "Ga", "Ga", "Ga", "Ga", "Nb", "Nb", "Nb", "Nb", "N", "N", "Nb", "Nb", "Nb", "Nb", "Nb", "Nb", "Nb", "Nb", "Nb", "Nb", "Nb", "Nb", "Nb", "Nb", "Nb", "Nb", "Nb", "Nb", "Nb", "Nb", "Nb", "Nb", "Nb", "Nb", "Nb", "Nb", "Nb", "Nb"], "cartesian_positions_angstrom": [[1.558, 2.53, -16.335], [4.738, 2.53, -16.334], [-0.002, 7.828, -16.082], [3.143, 7.847, -16.063], [0.004, 4.537, -15.141], [3.147, 4.484, -15.111], [1.59, 10.074, -14.775], [4.697, 10.078, -14.774], [1.621, 3.134, -14.22], [4.671, 3.133, -14.218], [1.572, 6.533, -14.04], [4.718, 6.532, -14.041], [0.0, 2.348, -13.355], [0.0, 8.489, -13.239], [3.148, 8.494, -13.233], [0.003, 0.358, -13.187], [3.147, 0.449, -13.191], [-0.001, 5.526, -13.165], [3.145, 5.544, -13.156], [3.146, 2.402, -13.166], [-0.0, 3.123, -11.447], [3.145, 3.145, -11.394], [0.002, 5.059, -11.37], [3.147, 5.051, -11.368], [3.145, 8.376, -11.303], [-0.0, 8.359, -11.298], [3.146, 0.062, -11.271], [0.001, 10.228, -11.23], [1.573, 5.642, -10.47], [4.72, 5.641, -10.47], [1.576, 7.621, -10.461], [4.715, 7.621, -10.461], [1.574, 0.608, -10.406], [4.717, 0.608, -10.406], [4.71, 2.546, -10.416], [1.58, 2.546, -10.416], [4.72, 5.108, -8.616], [1.572, 5.109, -8.616], [1.573, 8.29, -8.647], [4.717, 8.29, -8.647], [4.72, 3.216, -8.638], [1.57, 3.216, -8.638], [4.716, 10.182, -8.586], [1.576, 10.182, -8.585], [3.146, 5.676, -7.728], [0.0, 5.677, -7.727], [6.291, 0.576, -7.714], [3.146, 0.579, -7.712], [6.291, 7.639, -7.716], [3.145, 7.638, -7.715], [3.145, 2.543, -7.708], [6.291, 2.54, -7.707], [3.146, 0.005, -5.883], [3.145, 8.308, -5.912], [3.146, 5.108, -5.893], [3.145, 3.213, -5.913], [0.001, 0.005, -5.884], [-0.0, 8.308, -5.912], [0.001, 5.108, -5.893], [-0.0, 3.213, -5.912], [1.573, 7.647, -4.994], [1.573, 5.681, -4.994], [1.573, 2.55, -4.994], [1.573, 0.584, -4.994], [4.718, 7.647, -4.994], [4.718, 5.681, -4.994], [4.718, 2.55, -4.994], [4.718, 0.584, -4.994], [4.718, 0.012, -3.178], [4.718, 8.314, -3.178], [4.718, 5.109, -3.178], [4.718, 3.217, -3.178], [1.573, 0.012, -3.178], [1.573, 8.314, -3.178], [1.573, 5.109, -3.178], [1.573, 3.217, -3.178], [3.145, 7.647, -2.27], [3.145, 5.681, -2.27], [3.145, 2.55, -2.27], [3.145, 0.584, -2.27], [0.0, 7.647, -2.27], [0.0, 5.681, -2.27], [0.0, 2.55, -2.27], [0.0, 0.584, -2.27], [0.0, 0.012, -0.454], [0.0, 8.314, -0.454], [0.0, 5.109, -0.454], [0.0, 3.217, -0.454], [3.145, 0.012, -0.454], [3.145, 8.314, -0.454], [3.145, 5.109, -0.454], [3.145, 3.217, -0.454], [4.718, 7.647, 0.454], [4.718, 5.681, 0.454], [4.718, 2.55, 0.454], [4.718, 0.584, 0.454], [1.573, 7.647, 0.454], [1.573, 5.681, 0.454], [1.573, 2.55, 0.454], [1.573, 0.584, 0.454], [1.573, 0.012, 2.27], [1.573, 8.314, 2.27], [1.573, 5.109, 2.27], [1.573, 3.217, 2.27], [4.718, 0.012, 2.27], [4.718, 8.314, 2.27], [4.718, 5.109, 2.27], [4.718, 3.217, 2.27], [0.0, 7.647, 3.178], [0.0, 5.681, 3.178], [0.0, 2.55, 3.178], [0.0, 0.584, 3.178], [3.145, 7.647, 3.178], [3.145, 5.681, 3.178], [3.145, 2.55, 3.178], [3.145, 0.584, 3.178], [3.145, 0.012, 4.994], [3.145, 8.314, 4.994], [3.145, 5.109, 4.994], [3.145, 3.217, 4.994], [0.0, 0.012, 4.994], [0.0, 8.314, 4.994], [0.0, 5.109, 4.994], [0.0, 3.217, 4.994], [1.573, 7.652, 5.901], [1.572, 5.687, 5.9], [1.572, 2.555, 5.898], [1.572, 0.59, 5.901], [4.719, 7.652, 5.901], [4.718, 5.687, 5.9], [4.718, 2.555, 5.898], [4.718, 0.59, 5.901], [1.576, 10.207, 7.695], [4.721, 10.207, 7.695], [4.717, 5.109, 7.699], [1.572, 5.109, 7.699], [1.569, 3.216, 7.73], [4.715, 3.216, 7.73], [1.576, 8.314, 7.74], [4.722, 8.314, 7.74], [3.144, 5.679, 8.605], [6.29, 5.679, 8.605], [0.002, 0.599, 8.606], [3.147, 0.599, 8.606], [6.287, 2.567, 8.635], [3.142, 2.567, 8.635], [3.15, 7.635, 8.638], [0.004, 7.635, 8.638], [3.155, 10.188, 10.357], [0.009, 10.188, 10.357], [3.141, 5.128, 10.4], [6.286, 5.128, 10.4], [3.159, 8.33, 10.468], [0.013, 8.33, 10.469], [3.126, 3.234, 10.473], [6.271, 3.234, 10.473], [1.569, 5.752, 11.254], [4.714, 5.752, 11.254], [1.571, 0.57, 11.351], [4.716, 0.57, 11.351], [1.54, 2.603, 11.448], [4.686, 2.603, 11.448], [1.586, 7.817, 11.501], [4.731, 7.817, 11.501], [2.913, 0.748, 13.09], [6.058, 0.748, 13.09], [1.576, 5.72, 13.265], [4.722, 5.72, 13.265], [3.146, 4.373, 13.675], [6.291, 4.373, 13.675], [3.138, 8.099, 14.209], [6.283, 8.099, 14.209], [4.742, 2.992, 14.307], [1.596, 2.992, 14.307], [4.669, 10.1, 15.396], [1.524, 10.1, 15.396], [3.164, 5.02, 15.752], [6.309, 5.02, 15.752], [6.255, 1.865, 16.574], [3.109, 1.865, 16.574], [4.725, 7.065, 16.492], [1.579, 7.064, 16.493], [4.723, 3.838, 17.759], [1.578, 3.839, 17.759], [3.146, 9.003, 17.599], [6.293, 9.003, 17.599], [3.154, 5.901, 18.786], [6.299, 5.901, 18.786], [1.56, 0.776, 18.808], [4.705, 0.775, 18.806], [1.579, 7.893, 19.824], [4.725, 7.896, 19.809], [6.284, 2.772, 19.979], [3.139, 2.772, 19.979], [6.302, 9.886, 20.991], [3.139, 9.886, 20.993], [4.719, 4.736, 21.015], [1.574, 4.754, 21.022]]}, "structure_relaxed_in_r2scan": {"lattice_angstrom": [[6.291, 0.0, 0.0], [0.0, 10.195, 0.0], [-1.58, 4.054, 38.18]], "species": ["Nb", "Nb", "Nb", "Nb", "Nb", "Nb", "Nb", "Nb", "N", "N", "Nb", "Nb", "Nb", "Ga", "Ga", "N", "N", "N", "N", "Ga", "N", "N", "Al", "Al", "N", "N", "Al", "Al", "N", "N", "Ga", "Ga", "N", "N", "Ga", "Ga", "Al", "Al", "N", "N", "N", "N", "Al", "Al", "N", "N", "N", "N", "Ga", "Ga", "Ga", "Ga", "Al", "N", "Al", "N", "Al", "N", "Al", "N", "Ga", "N", "Ga", "N", "Ga", "N", "Ga", "N", "Al", "N", "Al", "N", "Al", "N", "Al", "N", "Ga", "N", "Ga", "N", "Ga", "N", "Ga", "N", "Al", "N", "Al", "N", "Al", "N", "Al", "N", "Ga", "N", "Ga", "N", "Ga", "N", "Ga", "N", "Al", "N", "Al", "N", "Al", "N", "Al", "N", "Ga", "N", "Ga", "N", "Ga", "N", "Ga", "N", "Al", "N", "Al", "N", "Al", "N", "Al", "N", "Ga", "N", "Ga", "N", "Ga", "N", "Ga", "N", "Al", "Al", "Al", "Al", "N", "N", "N", "N", "N", "N", "N", "N", "Ga", "Ga", "Ga", "Ga", "Al", "Al", "Al", "Al", "N", "N", "N", "N", "N", "N", "N", "N", "Ga", "Ga", "Ga", "Ga", "Nb", "Nb", "Nb", "Nb", "N", "N", "Nb", "Nb", "Nb", "Nb", "Nb", "Nb", "Nb", "Nb", "Nb", "Nb", "Nb", "Nb", "Nb", "Nb", "Nb", "Nb", "Nb", "Nb", "Nb", "Nb", "Nb", "Nb", "Nb", "Nb", "Nb", "Nb", "Nb", "Nb"], "cartesian_positions_angstrom": [[1.571, 2.582, -16.308], [4.724, 2.582, -16.307], [0.0, 7.826, -16.085], [3.145, 7.85, -16.036], [0.002, 4.607, -15.139], [3.146, 4.566, -15.112], [1.61, 10.104, -14.8], [4.682, 10.104, -14.799], [1.648, 3.182, -14.226], [4.644, 3.186, -14.225], [1.568, 6.576, -14.003], [4.72, 6.577, -14.004], [-0.0, 2.293, -13.532], [-0.0, 8.541, -13.227], [3.145, 8.547, -13.2], [0.001, 0.342, -13.133], [3.147, 0.463, -13.172], [-0.001, 5.562, -13.171], [3.145, 5.606, -13.142], [3.146, 2.448, -13.175], [-0.0, 3.11, -11.492], [3.145, 3.162, -11.384], [-0.0, 5.031, -11.398], [3.145, 5.064, -11.37], [3.145, 8.401, -11.267], [0.0, 8.374, -11.269], [3.146, 0.089, -11.255], [0.0, 10.248, -11.224], [1.567, 5.651, -10.466], [4.724, 5.651, -10.465], [1.57, 7.632, -10.458], [4.721, 7.632, -10.458], [1.572, 0.626, -10.387], [4.719, 0.626, -10.387], [4.735, 2.565, -10.454], [1.556, 2.565, -10.454], [4.721, 5.116, -8.631], [1.57, 5.116, -8.631], [1.574, 8.296, -8.626], [4.717, 8.296, -8.626], [4.727, 3.224, -8.642], [1.563, 3.224, -8.642], [4.714, 10.192, -8.592], [1.577, 10.192, -8.592], [3.145, 5.679, -7.724], [0.0, 5.678, -7.719], [6.291, 0.58, -7.705], [3.145, 0.586, -7.701], [6.291, 7.64, -7.717], [3.145, 7.641, -7.715], [3.145, 2.551, -7.733], [6.291, 2.545, -7.719], [3.145, 0.008, -5.89], [3.145, 8.309, -5.902], [3.145, 5.108, -5.902], [3.145, 3.212, -5.917], [0.0, 0.006, -5.89], [-0.0, 8.308, -5.904], [0.0, 5.108, -5.899], [-0.0, 3.212, -5.909], [1.573, 7.647, -4.994], [1.573, 5.681, -4.994], [1.573, 2.55, -4.994], [1.573, 0.584, -4.994], [4.718, 7.647, -4.994], [4.718, 5.681, -4.994], [4.718, 2.55, -4.994], [4.718, 0.584, -4.994], [4.718, 0.012, -3.178], [4.718, 8.314, -3.178], [4.718, 5.109, -3.178], [4.718, 3.217, -3.178], [1.573, 0.012, -3.178], [1.573, 8.314, -3.178], [1.573, 5.109, -3.178], [1.573, 3.217, -3.178], [3.145, 7.647, -2.27], [3.145, 5.681, -2.27], [3.145, 2.55, -2.27], [3.145, 0.584, -2.27], [0.0, 7.647, -2.27], [0.0, 5.681, -2.27], [0.0, 2.55, -2.27], [0.0, 0.584, -2.27], [0.0, 0.012, -0.454], [0.0, 8.314, -0.454], [0.0, 5.109, -0.454], [0.0, 3.217, -0.454], [3.145, 0.012, -0.454], [3.145, 8.314, -0.454], [3.145, 5.109, -0.454], [3.145, 3.217, -0.454], [4.718, 7.647, 0.454], [4.718, 5.681, 0.454], [4.718, 2.55, 0.454], [4.718, 0.584, 0.454], [1.573, 7.647, 0.454], [1.573, 5.681, 0.454], [1.573, 2.55, 0.454], [1.573, 0.584, 0.454], [1.573, 0.012, 2.27], [1.573, 8.314, 2.27], [1.573, 5.109, 2.27], [1.573, 3.217, 2.27], [4.718, 0.012, 2.27], [4.718, 8.314, 2.27], [4.718, 5.109, 2.27], [4.718, 3.217, 2.27], [0.0, 7.647, 3.178], [0.0, 5.681, 3.178], [0.0, 2.55, 3.178], [0.0, 0.584, 3.178], [3.145, 7.647, 3.178], [3.145, 5.681, 3.178], [3.145, 2.55, 3.178], [3.145, 0.584, 3.178], [3.145, 0.012, 4.994], [3.145, 8.314, 4.994], [3.145, 5.109, 4.994], [3.145, 3.217, 4.994], [0.0, 0.012, 4.994], [0.0, 8.314, 4.994], [0.0, 5.109, 4.994], [0.0, 3.217, 4.994], [1.573, 7.65, 5.91], [1.572, 5.687, 5.892], [1.572, 2.554, 5.908], [1.573, 0.59, 5.896], [4.718, 7.65, 5.91], [4.718, 5.687, 5.892], [4.718, 2.554, 5.908], [4.718, 0.59, 5.896], [1.576, 10.207, 7.701], [4.721, 10.207, 7.701], [4.716, 5.112, 7.701], [1.57, 5.112, 7.701], [1.569, 3.215, 7.727], [4.714, 3.215, 7.726], [1.577, 8.313, 7.729], [4.722, 8.313, 7.729], [3.143, 5.692, 8.585], [6.288, 5.692, 8.585], [0.004, 0.608, 8.592], [3.149, 0.608, 8.593], [6.286, 2.57, 8.655], [3.141, 2.57, 8.655], [3.15, 7.646, 8.657], [0.004, 7.646, 8.657], [3.159, 10.194, 10.363], [0.013, 10.194, 10.363], [3.139, 5.137, 10.395], [6.28, 5.137, 10.394], [3.158, 8.334, 10.466], [0.013, 8.335, 10.466], [3.127, 3.247, 10.475], [6.273, 3.247, 10.474], [1.564, 5.747, 11.222], [4.71, 5.748, 11.226], [1.579, 0.581, 11.326], [4.724, 0.581, 11.327], [1.544, 2.635, 11.475], [4.69, 2.635, 11.473], [1.585, 7.814, 11.532], [4.731, 7.81, 11.53], [2.949, 0.767, 13.078], [6.097, 0.771, 13.078], [1.563, 5.671, 13.23], [4.709, 5.681, 13.244], [3.126, 4.34, 13.637], [6.27, 4.342, 13.638], [3.121, 8.091, 14.187], [6.264, 8.088, 14.187], [4.71, 2.991, 14.295], [1.564, 2.987, 14.293], [4.666, 10.083, 15.367], [1.52, 10.088, 15.367], [3.135, 5.008, 15.722], [6.29, 5.011, 15.722], [6.25, 1.832, 16.524], [3.105, 1.831, 16.524], [4.709, 7.03, 16.484], [1.564, 7.026, 16.476], [4.713, 3.825, 17.706], [1.567, 3.822, 17.726], [3.13, 8.98, 17.541], [6.269, 8.982, 17.543], [3.144, 5.89, 18.734], [6.282, 5.892, 18.734], [1.553, 0.767, 18.742], [4.699, 0.772, 18.739], [1.566, 7.877, 19.766], [4.711, 7.862, 19.74], [6.271, 2.737, 19.92], [3.15, 2.737, 19.921], [6.287, 9.865, 20.9], [3.13, 9.864, 20.899], [4.711, 4.714, 20.944], [1.566, 4.702, 20.935]]}}, {"contact_face": "(110)", "contact_strains_percent": [5.3, -1.2], "area_angstrom2": 64.1, "formula": "Al36Ga40N77Nb46", "electron_barrier_eV": 1.83, "hole_barrier_eV": 2.35, "interface_energy_J_per_m2": 0.77, "rough_electron_barrier_at_the_opposite_face_eV": 1.46, "k_mesh": [4, 4, 1], "largest_force_eV_per_angstrom": 0.103, "relaxation_settled": true, "thickest_mixed_layer_angstrom": 2.2, "contact_atoms": 46, "contact_atoms_over_3.6_angstrom_from_the_semiconductors": 23, "structure_from_the_learned_potential": {"lattice_angstrom": [[3.145, 5.098, 0.0], [-9.436, 5.098, 0.0], [1.794, -4.26, 39.825]], "species": ["Nb", "Nb", "Nb", "Nb", "Nb", "Nb", "Nb", "Nb", "Ga", "Ga", "Ga", "Nb", "Nb", "Nb", "Nb", "Nb", "N", "N", "N", "Ga", "N", "Nb", "N", "Al", "N", "N", "Al", "Al", "N", "Al", "Ga", "N", "Ga", "N", "Ga", "N", "N", "Ga", "N", "Al", "N", "Al", "N", "Al", "Al", "N", "N", "N", "N", "Ga", "Ga", "N", "Ga", "Ga", "Al", "N", "Al", "N", "Al", "N", "Al", "N", "Ga", "N", "Ga", "N", "Ga", "N", "Ga", "N", "Al", "N", "Al", "N", "Al", "N", "Al", "N", "Ga", "N", "Ga", "N", "Ga", "N", "Ga", "N", "Al", "N", "Al", "N", "Al", "N", "Al", "N", "Ga", "N", "Ga", "N", "Ga", "N", "Ga", "N", "Al", "N", "Al", "N", "Al", "N", "Al", "N", "Ga", "N", "Ga", "N", "Ga", "N", "Ga", "N", "Al", "N", "Al", "N", "Al", "N", "Al", "N", "Ga", "N", "Ga", "N", "Ga", "N", "Ga", "N", "Al", "Al", "Al", "Al", "N", "N", "N", "N", "N", "N", "N", "N", "Ga", "Ga", "Ga", "Ga", "Al", "Al", "Al", "Al", "N", "N", "N", "N", "N", "N", "N", "N", "Ga", "Ga", "Ga", "Ga", "Nb", "Nb", "Nb", "Nb", "N", "Nb", "Nb", "Nb", "Nb", "Nb", "Nb", "Nb", "Nb", "Nb", "Nb", "Nb", "Nb", "Nb", "Nb", "Nb", "Nb", "Nb", "Nb", "Nb", "Nb", "Nb", "Nb", "Nb", "Nb", "Nb", "Nb", "Nb", "Nb"], "cartesian_positions_angstrom": [[-7.082, 4.094, -17.124], [-1.587, 2.247, -17.144], [2.695, 4.515, -16.956], [-2.813, 5.671, -16.866], [-4.374, 3.06, -16.862], [-0.105, 4.892, -16.834], [-5.529, 6.529, -16.742], [1.134, 1.886, -16.723], [-2.176, 3.594, -15.105], [-3.4, 7.823, -15.067], [-6.814, 8.222, -14.677], [-4.688, 4.958, -14.516], [1.647, 5.782, -14.377], [-7.776, 5.282, -14.328], [-1.716, 5.942, -14.092], [0.042, 3.097, -13.617], [0.113, 0.904, -13.165], [0.053, 5.424, -13.159], [-6.145, 5.703, -13.129], [-3.385, 2.859, -13.124], [-3.345, 5.772, -12.977], [-4.764, 7.366, -12.873], [0.02, 3.218, -11.489], [-6.236, 10.214, -11.422], [-6.16, 8.299, -11.436], [-3.297, 8.226, -11.368], [-6.319, 5.013, -11.35], [0.025, 5.092, -11.299], [-3.165, 3.229, -11.286], [-3.175, 5.116, -11.222], [-7.794, 7.639, -10.582], [1.618, 5.666, -10.484], [-1.529, 2.527, -10.5], [-7.85, 5.686, -10.462], [-1.662, 7.63, -10.471], [-1.56, 5.671, -10.433], [-4.774, 5.663, -10.387], [-4.758, 7.652, -10.224], [1.583, 3.196, -8.718], [1.596, 5.092, -8.644], [-1.563, 3.197, -8.682], [-7.863, 5.143, -8.612], [-4.739, 3.185, -8.642], [-1.563, 5.09, -8.607], [-4.741, 5.072, -8.572], [-4.723, 8.345, -8.51], [0.016, 5.665, -7.738], [-3.147, 5.662, -7.719], [-0.003, 0.591, -7.727], [0.01, 2.554, -7.75], [-3.136, 2.534, -7.744], [-6.298, 5.69, -7.699], [-6.327, 7.652, -7.688], [-3.133, 7.627, -7.673], [-3.144, 5.094, -5.889], [-3.144, 3.201, -5.927], [0.006, 5.105, -5.9], [0.003, 3.208, -5.93], [-6.294, 5.108, -5.882], [-3.142, 8.313, -5.889], [-0.001, 0.019, -5.897], [-6.3, 8.32, -5.896], [-4.718, 2.55, -4.994], [-1.573, 5.681, -4.994], [-1.573, 2.55, -4.994], [1.573, 5.681, -4.994], [-4.718, 7.647, -4.994], [-4.718, 5.681, -4.994], [1.573, 2.55, -4.994], [-7.864, 5.681, -4.994], [-1.573, 5.109, -3.178], [-1.573, 3.217, -3.178], [1.573, 5.109, -3.178], [1.573, 3.217, -3.178], [-4.718, 5.109, -3.178], [-4.718, 3.217, -3.178], [-7.864, 5.109, -3.178], [-4.718, 8.314, -3.178], [-3.145, 2.55, -2.27], [0.0, 5.681, -2.27], [0.0, 2.55, -2.27], [0.0, 0.584, -2.27], [-3.145, 7.647, -2.27], [-3.145, 5.681, -2.27], [-6.291, 7.647, -2.27], [-6.291, 5.681, -2.27], [0.0, 5.109, -0.454], [0.0, 3.217, -0.454], [0.0, 0.012, -0.454], [-6.291, 8.314, -0.454], [-3.145, 5.109, -0.454], [-3.145, 3.217, -0.454], [-6.291, 5.109, -0.454], [-3.145, 8.314, -0.454], [-1.573, 2.55, 0.454], [1.573, 5.681, 0.454], [1.573, 2.55, 0.454], [-7.864, 5.681, 0.454], [-4.718, 2.55, 0.454], [-1.573, 5.681, 0.454], [-4.718, 7.647, 0.454], [-4.718, 5.681, 0.454], [1.573, 5.109, 2.27], [1.573, 3.217, 2.27], [-7.864, 5.109, 2.27], [-4.718, 8.314, 2.27], [-1.573, 5.109, 2.27], [-1.573, 3.217, 2.27], [-4.718, 5.109, 2.27], [-4.718, 3.217, 2.27], [0.0, 2.55, 3.178], [0.0, 0.584, 3.178], [-6.291, 7.647, 3.178], [-6.291, 5.681, 3.178], [-3.145, 2.55, 3.178], [0.0, 5.681, 3.178], [-3.145, 7.647, 3.178], [-3.145, 5.681, 3.178], [0.0, 0.012, 4.994], [-6.291, 8.314, 4.994], [-6.291, 5.109, 4.994], [-3.145, 8.314, 4.994], [0.0, 5.109, 4.994], [0.0, 3.217, 4.994], [-3.145, 5.109, 4.994], [-3.145, 3.217, 4.994], [1.573, 2.556, 5.901], [-7.864, 5.688, 5.903], [-4.719, 7.651, 5.896], [-4.72, 5.686, 5.899], [-1.571, 2.554, 5.9], [1.573, 5.687, 5.906], [-4.719, 2.55, 5.894], [-1.572, 5.684, 5.904], [-4.727, 5.103, 7.692], [-7.866, 5.113, 7.701], [-1.567, 5.109, 7.706], [1.581, 5.119, 7.71], [-4.722, 8.315, 7.726], [-4.726, 3.21, 7.726], [1.581, 3.224, 7.733], [-1.569, 3.217, 7.737], [-3.155, 5.672, 8.597], [-6.293, 5.682, 8.612], [0.005, 5.69, 8.619], [0.008, 0.604, 8.622], [-3.149, 2.542, 8.614], [-3.155, 7.631, 8.615], [-6.287, 7.647, 8.632], [0.011, 2.569, 8.639], [-3.179, 5.084, 10.374], [-6.308, 5.084, 10.397], [-6.265, 10.238, 10.418], [0.027, 5.175, 10.428], [-3.177, 8.295, 10.453], [-3.177, 3.197, 10.46], [-6.272, 8.35, 10.466], [0.035, 3.294, 10.476], [-1.614, 5.67, 11.261], [-4.74, 5.655, 11.268], [-7.838, 5.744, 11.282], [1.621, 5.788, 11.295], [-1.563, 2.728, 11.424], [1.6, 2.666, 11.439], [-1.622, 7.708, 11.439], [-4.731, 7.69, 11.451], [-1.941, 5.401, 13.262], [-4.847, 5.477, 13.295], [-1.172, 0.747, 13.314], [-7.704, 5.712, 13.317], [0.006, 5.61, 13.787], [0.175, 3.423, 13.78], [-6.201, 8.333, 13.822], [-3.291, 2.74, 13.837], [-3.233, 8.029, 13.866], [0.0, 5.603, 15.892], [-5.496, 6.875, 15.948], [-1.557, 3.048, 15.997], [1.155, 2.279, 15.975], [-2.704, 6.346, 15.985], [-7.102, 4.324, 15.984], [2.699, 4.843, 16.007], [-4.307, 3.818, 16.014], [-6.135, 8.437, 18.289], [-7.702, 5.881, 18.274], [-1.009, 1.4, 18.316], [-3.694, 2.137, 18.328], [-3.318, 7.848, 18.321], [0.553, 3.961, 18.301], [-2.129, 4.695, 18.284], [-4.909, 5.298, 18.272], [2.735, 4.911, 20.591], [1.106, 2.377, 20.651], [-1.583, 3.083, 20.599], [-4.295, 3.711, 20.646], [-7.094, 4.288, 20.652], [0.033, 5.619, 20.626], [-2.727, 6.321, 20.576], [-5.536, 6.802, 20.524]]}, "structure_relaxed_in_r2scan": {"lattice_angstrom": [[3.145, 5.098, 0.0], [-9.436, 5.098, 0.0], [1.934, -4.306, 39.726]], "species": ["Nb", "Nb", "Nb", "Nb", "Nb", "Nb", "Nb", "Nb", "Ga", "Ga", "Ga", "Nb", "Nb", "Nb", "Nb", "Nb", "N", "N", "N", "Ga", "N", "Nb", "N", "Al", "N", "N", "Al", "Al", "N", "Al", "Ga", "N", "Ga", "N", "Ga", "N", "N", "Ga", "N", "Al", "N", "Al", "N", "Al", "Al", "N", "N", "N", "N", "Ga", "Ga", "N", "Ga", "Ga", "Al", "N", "Al", "N", "Al", "N", "Al", "N", "Ga", "N", "Ga", "N", "Ga", "N", "Ga", "N", "Al", "N", "Al", "N", "Al", "N", "Al", "N", "Ga", "N", "Ga", "N", "Ga", "N", "Ga", "N", "Al", "N", "Al", "N", "Al", "N", "Al", "N", "Ga", "N", "Ga", "N", "Ga", "N", "Ga", "N", "Al", "N", "Al", "N", "Al", "N", "Al", "N", "Ga", "N", "Ga", "N", "Ga", "N", "Ga", "N", "Al", "N", "Al", "N", "Al", "N", "Al", "N", "Ga", "N", "Ga", "N", "Ga", "N", "Ga", "N", "Al", "Al", "Al", "Al", "N", "N", "N", "N", "N", "N", "N", "N", "Ga", "Ga", "Ga", "Ga", "Al", "Al", "Al", "Al", "N", "N", "N", "N", "N", "N", "N", "N", "Ga", "Ga", "Ga", "Ga", "Nb", "Nb", "Nb", "Nb", "N", "Nb", "Nb", "Nb", "Nb", "Nb", "Nb", "Nb", "Nb", "Nb", "Nb", "Nb", "Nb", "Nb", "Nb", "Nb", "Nb", "Nb", "Nb", "Nb", "Nb", "Nb", "Nb", "Nb", "Nb", "Nb", "Nb", "Nb", "Nb"], "cartesian_positions_angstrom": [[-7.224, 4.116, -17.027], [-1.684, 2.32, -17.168], [2.624, 4.579, -16.939], [-2.942, 5.654, -16.809], [-4.465, 3.06, -16.811], [-0.175, 4.974, -16.829], [-5.658, 6.517, -16.704], [1.021, 1.99, -16.798], [-2.114, 3.614, -15.077], [-3.523, 7.817, -15.008], [-6.765, 8.304, -14.66], [-4.674, 4.842, -14.515], [1.672, 5.793, -14.405], [-7.681, 5.75, -14.345], [-1.772, 6.0, -14.098], [0.1, 3.165, -13.62], [0.113, 0.982, -13.172], [0.038, 5.631, -13.162], [-6.12, 5.577, -13.062], [-3.288, 2.802, -13.115], [-3.336, 5.711, -12.948], [-4.833, 7.19, -12.876], [0.032, 3.276, -11.493], [-6.24, 10.221, -11.446], [-6.157, 8.304, -11.436], [-3.288, 8.192, -11.338], [-6.328, 4.959, -11.305], [0.026, 5.147, -11.32], [-3.151, 3.207, -11.261], [-3.164, 5.087, -11.201], [-7.794, 7.652, -10.605], [1.629, 5.691, -10.484], [-1.501, 2.551, -10.5], [-7.858, 5.693, -10.46], [-1.656, 7.623, -10.471], [-1.555, 5.672, -10.414], [-4.774, 5.655, -10.376], [-4.76, 7.658, -10.24], [1.588, 3.204, -8.716], [1.599, 5.103, -8.66], [-1.552, 3.204, -8.662], [-7.868, 5.146, -8.622], [-4.732, 3.188, -8.626], [-1.555, 5.096, -8.606], [-4.739, 5.078, -8.575], [-4.723, 8.347, -8.504], [0.024, 5.672, -7.731], [-3.144, 5.668, -7.711], [-0.002, 0.596, -7.722], [0.02, 2.557, -7.751], [-3.13, 2.538, -7.747], [-6.3, 5.694, -7.697], [-6.326, 7.656, -7.695], [-3.133, 7.632, -7.678], [-3.144, 5.096, -5.893], [-3.143, 3.202, -5.919], [0.007, 5.106, -5.906], [0.005, 3.209, -5.922], [-6.296, 5.108, -5.888], [-3.141, 8.313, -5.882], [-0.002, 0.019, -5.903], [-6.301, 8.318, -5.891], [-4.718, 2.55, -4.994], [-1.573, 5.681, -4.994], [-1.573, 2.55, -4.994], [1.573, 5.681, -4.994], [-4.718, 7.647, -4.994], [-4.718, 5.681, -4.994], [1.573, 2.55, -4.994], [-7.864, 5.681, -4.994], [-1.573, 5.109, -3.178], [-1.573, 3.217, -3.178], [1.573, 5.109, -3.178], [1.573, 3.217, -3.178], [-4.718, 5.109, -3.178], [-4.718, 3.217, -3.178], [-7.864, 5.109, -3.178], [-4.718, 8.314, -3.178], [-3.145, 2.55, -2.27], [0.0, 5.681, -2.27], [0.0, 2.55, -2.27], [0.0, 0.584, -2.27], [-3.145, 7.647, -2.27], [-3.145, 5.681, -2.27], [-6.291, 7.647, -2.27], [-6.291, 5.681, -2.27], [0.0, 5.109, -0.454], [0.0, 3.217, -0.454], [0.0, 0.012, -0.454], [-6.291, 8.314, -0.454], [-3.145, 5.109, -0.454], [-3.145, 3.217, -0.454], [-6.291, 5.109, -0.454], [-3.145, 8.314, -0.454], [-1.573, 2.55, 0.454], [1.573, 5.681, 0.454], [1.573, 2.55, 0.454], [-7.864, 5.681, 0.454], [-4.718, 2.55, 0.454], [-1.573, 5.681, 0.454], [-4.718, 7.647, 0.454], [-4.718, 5.681, 0.454], [1.573, 5.109, 2.27], [1.573, 3.217, 2.27], [-7.864, 5.109, 2.27], [-4.718, 8.314, 2.27], [-1.573, 5.109, 2.27], [-1.573, 3.217, 2.27], [-4.718, 5.109, 2.27], [-4.718, 3.217, 2.27], [0.0, 2.55, 3.178], [0.0, 0.584, 3.178], [-6.291, 7.647, 3.178], [-6.291, 5.681, 3.178], [-3.145, 2.55, 3.178], [0.0, 5.681, 3.178], [-3.145, 7.647, 3.178], [-3.145, 5.681, 3.178], [0.0, 0.012, 4.994], [-6.291, 8.314, 4.994], [-6.291, 5.109, 4.994], [-3.145, 8.314, 4.994], [0.0, 5.109, 4.994], [0.0, 3.217, 4.994], [-3.145, 5.109, 4.994], [-3.145, 3.217, 4.994], [1.573, 2.556, 5.91], [-7.863, 5.69, 5.893], [-4.72, 7.65, 5.903], [-4.72, 5.687, 5.889], [-1.571, 2.554, 5.91], [1.574, 5.688, 5.895], [-4.719, 2.549, 5.902], [-1.573, 5.685, 5.893], [-4.731, 5.104, 7.694], [-7.865, 5.115, 7.702], [-1.572, 5.111, 7.705], [1.58, 5.121, 7.71], [-4.723, 8.316, 7.718], [-4.728, 3.21, 7.721], [1.579, 3.225, 7.73], [-1.57, 3.218, 7.735], [-3.159, 5.678, 8.581], [-6.294, 5.687, 8.603], [0.002, 5.697, 8.595], [0.01, 0.612, 8.604], [-3.152, 2.548, 8.631], [-3.158, 7.636, 8.629], [-6.288, 7.65, 8.646], [0.009, 2.574, 8.659], [-3.193, 5.093, 10.371], [-6.309, 5.098, 10.405], [-6.258, 10.24, 10.409], [0.021, 5.187, 10.418], [-3.182, 8.311, 10.435], [-3.182, 3.205, 10.453], [-6.27, 8.357, 10.448], [0.03, 3.307, 10.468], [-1.624, 5.694, 11.226], [-4.742, 5.674, 11.27], [-7.844, 5.765, 11.277], [1.623, 5.796, 11.251], [-1.564, 2.769, 11.47], [1.602, 2.704, 11.474], [-1.636, 7.752, 11.477], [-4.73, 7.732, 11.488], [-1.933, 5.444, 13.208], [-4.868, 5.491, 13.288], [-1.183, 0.707, 13.245], [-7.695, 5.688, 13.298], [0.008, 5.619, 13.738], [0.124, 3.426, 13.825], [-6.21, 8.342, 13.868], [-3.257, 2.749, 13.887], [-3.236, 8.002, 13.905], [0.012, 5.62, 15.867], [-5.481, 6.897, 15.972], [-1.546, 3.066, 16.016], [1.174, 2.3, 16.016], [-2.71, 6.34, 16.013], [-7.094, 4.319, 15.977], [2.723, 4.858, 15.998], [-4.322, 3.804, 16.069], [-6.138, 8.435, 18.26], [-7.715, 5.897, 18.247], [-1.003, 1.376, 18.281], [-3.656, 2.116, 18.307], [-3.296, 7.853, 18.293], [0.541, 3.951, 18.285], [-2.11, 4.714, 18.279], [-4.888, 5.297, 18.273], [2.736, 4.918, 20.514], [1.098, 2.396, 20.61], [-1.593, 3.071, 20.567], [-4.266, 3.689, 20.594], [-7.07, 4.313, 20.536], [0.037, 5.588, 20.567], [-2.685, 6.279, 20.521], [-5.509, 6.815, 20.441]]}}, {"contact_face": "(310)", "contact_strains_percent": [-2.4, -4.8], "area_angstrom2": 64.1, "formula": "Al35Ga36N76Nb44", "electron_barrier_eV": 1.58, "hole_barrier_eV": 2.61, "interface_energy_J_per_m2": 0.36, "rough_electron_barrier_at_the_opposite_face_eV": 1.02, "k_mesh": [4, 4, 1], "largest_force_eV_per_angstrom": 0.02, "relaxation_settled": true, "thickest_mixed_layer_angstrom": 1.9, "contact_atoms": 44, "contact_atoms_over_3.6_angstrom_from_the_semiconductors": 21, "structure_from_the_learned_potential": {"lattice_angstrom": [[6.291, 0.0, 0.0], [0.0, 10.195, 0.0], [-0.068, 3.445, 37.149]], "species": ["Nb", "Nb", "Nb", "Nb", "Nb", "Nb", "Nb", "Nb", "Ga", "Nb", "Nb", "Nb", "N", "N", "Ga", "Ga", "N", "N", "Nb", "N", "N", "Al", "Al", "N", "N", "Al", "Al", "Ga", "N", "N", "N", "N", "Ga", "Ga", "Ga", "N", "Al", "Al", "Al", "N", "Al", "N", "N", "N", "N", "N", "N", "Ga", "Ga", "Ga", "Ga", "Al", "N", "Al", "N", "Al", "N", "Al", "N", "Ga", "N", "Ga", "N", "Ga", "N", "Ga", "N", "Al", "N", "Al", "N", "Al", "N", "Al", "N", "Ga", "N", "Ga", "N", "Ga", "N", "Ga", "N", "Al", "N", "Al", "N", "Al", "N", "Al", "N", "Ga", "N", "Ga", "N", "Ga", "N", "Ga", "N", "Al", "N", "Al", "N", "Al", "N", "Al", "N", "Ga", "N", "Ga", "N", "Ga", "N", "Ga", "N", "Al", "N", "Al", "N", "Al", "N", "Al", "N", "Ga", "N", "Ga", "N", "Ga", "N", "Ga", "N", "Al", "Al", "Al", "Al", "N", "N", "N", "N", "Ga", "N", "N", "N", "N", "Ga", "Ga", "Ga", "Al", "N", "Al", "Al", "N", "N", "N", "Nb", "N", "N", "N", "Nb", "Ga", "Nb", "Nb", "N", "Nb", "Nb", "Nb", "Nb", "Nb", "Nb", "Nb", "Nb", "Nb", "Nb", "Nb", "Nb", "Nb", "Nb", "Nb", "Nb", "Nb", "Nb", "Nb", "Nb", "Nb", "Nb", "Nb", "Nb", "Nb", "Nb", "Nb", "Nb"], "cartesian_positions_angstrom": [[4.749, 3.22, -16.286], [1.552, 3.213, -16.173], [0.026, 8.235, -16.107], [3.199, 8.238, -16.093], [0.044, 1.216, -15.263], [3.219, 1.293, -15.163], [4.739, 6.114, -14.786], [1.602, 6.142, -14.767], [3.208, 3.906, -14.191], [1.627, 9.47, -14.134], [4.772, 9.62, -14.008], [6.172, 3.802, -13.884], [3.157, 5.654, -13.21], [0.044, 5.684, -13.168], [0.016, 7.63, -13.14], [3.211, 7.622, -13.134], [0.13, 0.469, -13.111], [3.14, 0.472, -13.106], [1.642, 1.971, -12.886], [0.059, 3.202, -11.59], [3.036, 3.15, -11.461], [3.129, 5.037, -11.403], [0.023, 5.097, -11.332], [0.002, 8.258, -11.298], [3.159, 8.263, -11.296], [0.001, 10.147, -11.272], [3.184, 10.151, -11.267], [4.702, 2.541, -10.631], [4.711, 5.614, -10.477], [1.581, 0.614, -10.458], [1.586, 5.641, -10.442], [4.739, 0.571, -10.436], [1.585, 7.592, -10.4], [4.722, 7.572, -10.394], [1.555, 2.621, -10.32], [4.721, 3.175, -8.74], [4.716, 5.067, -8.636], [4.725, 10.2, -8.599], [1.576, 5.117, -8.593], [4.72, 8.302, -8.623], [1.577, 10.196, -8.59], [1.576, 8.304, -8.621], [1.555, 3.23, -8.568], [6.28, 5.675, -7.731], [3.156, 5.674, -7.725], [3.149, 0.582, -7.723], [0.004, 0.579, -7.718], [3.172, 2.543, -7.726], [6.254, 2.539, -7.712], [6.288, 7.639, -7.699], [3.153, 7.639, -7.698], [3.147, 0.01, -5.886], [3.145, 8.313, -5.905], [3.149, 5.104, -5.891], [3.151, 3.21, -5.923], [0.001, 0.007, -5.884], [0.0, 8.311, -5.905], [-0.003, 5.106, -5.893], [-0.008, 3.212, -5.915], [1.573, 7.647, -4.994], [1.573, 5.681, -4.994], [1.573, 2.55, -4.994], [1.573, 0.584, -4.994], [4.718, 7.647, -4.994], [4.718, 5.681, -4.994], [4.718, 2.55, -4.994], [4.718, 0.584, -4.994], [4.718, 0.012, -3.178], [4.718, 8.314, -3.178], [4.718, 5.109, -3.178], [4.718, 3.217, -3.178], [1.573, 0.012, -3.178], [1.573, 8.314, -3.178], [1.573, 5.109, -3.178], [1.573, 3.217, -3.178], [3.145, 7.647, -2.27], [3.145, 5.681, -2.27], [3.145, 2.55, -2.27], [3.145, 0.584, -2.27], [0.0, 7.647, -2.27], [0.0, 5.681, -2.27], [0.0, 2.55, -2.27], [0.0, 0.584, -2.27], [0.0, 0.012, -0.454], [0.0, 8.314, -0.454], [0.0, 5.109, -0.454], [0.0, 3.217, -0.454], [3.145, 0.012, -0.454], [3.145, 8.314, -0.454], [3.145, 5.109, -0.454], [3.145, 3.217, -0.454], [4.718, 7.647, 0.454], [4.718, 5.681, 0.454], [4.718, 2.55, 0.454], [4.718, 0.584, 0.454], [1.573, 7.647, 0.454], [1.573, 5.681, 0.454], [1.573, 2.55, 0.454], [1.573, 0.584, 0.454], [1.573, 0.012, 2.27], [1.573, 8.314, 2.27], [1.573, 5.109, 2.27], [1.573, 3.217, 2.27], [4.718, 0.012, 2.27], [4.718, 8.314, 2.27], [4.718, 5.109, 2.27], [4.718, 3.217, 2.27], [0.0, 7.647, 3.178], [0.0, 5.681, 3.178], [0.0, 2.55, 3.178], [0.0, 0.584, 3.178], [3.145, 7.647, 3.178], [3.145, 5.681, 3.178], [3.145, 2.55, 3.178], [3.145, 0.584, 3.178], [3.145, 0.012, 4.994], [3.145, 8.314, 4.994], [3.145, 5.109, 4.994], [3.145, 3.217, 4.994], [0.0, 0.012, 4.994], [0.0, 8.314, 4.994], [0.0, 5.109, 4.994], [0.0, 3.217, 4.994], [1.574, 7.651, 5.898], [1.573, 5.689, 5.909], [1.566, 2.553, 5.888], [1.572, 0.586, 5.904], [4.717, 7.649, 5.891], [4.716, 5.686, 5.911], [4.726, 2.553, 5.888], [4.718, 0.587, 5.905], [1.571, 10.198, 7.689], [4.723, 10.203, 7.693], [1.572, 5.115, 7.7], [4.717, 5.11, 7.704], [1.56, 3.228, 7.72], [4.733, 3.224, 7.722], [4.719, 8.31, 7.735], [1.572, 8.306, 7.752], [3.146, 2.537, 8.54], [3.143, 0.59, 8.583], [0.004, 0.632, 8.589], [6.29, 5.676, 8.621], [3.142, 5.671, 8.651], [6.278, 7.642, 8.638], [3.159, 7.666, 8.654], [0.003, 2.599, 8.68], [6.268, 0.174, 10.38], [3.159, 2.952, 10.396], [6.287, 5.094, 10.417], [3.164, 0.221, 10.414], [6.236, 8.457, 10.449], [3.202, 8.475, 10.472], [0.017, 3.184, 10.557], [3.134, 4.958, 10.669], [4.799, 5.85, 11.232], [1.459, 5.975, 11.251], [1.546, 0.47, 11.476], [1.565, 7.976, 11.497], [4.727, 7.967, 11.679], [4.697, 2.51, 11.918], [1.594, 2.585, 11.945], [3.1, 4.054, 12.641], [6.239, 0.257, 13.128], [3.014, 0.254, 13.215], [4.652, 5.447, 13.254], [1.594, 5.45, 13.328], [1.481, 8.38, 14.32], [6.247, 3.357, 14.308], [4.623, 8.347, 14.34], [3.123, 3.244, 14.555], [6.23, 6.427, 15.53], [3.09, 6.416, 15.567], [1.497, 1.258, 15.386], [4.693, 1.258, 15.429], [1.512, 4.39, 16.572], [4.695, 4.389, 16.572], [3.082, 9.508, 16.599], [6.222, 9.515, 16.566], [3.11, 2.376, 17.676], [6.248, 2.356, 17.664], [4.653, 7.542, 17.699], [1.51, 7.546, 17.716], [4.674, 0.41, 18.871], [1.527, 0.406, 18.855], [6.259, 5.494, 18.704], [3.091, 5.531, 18.775], [6.234, 8.634, 19.98], [3.071, 8.656, 19.972], [1.547, 3.475, 19.841], [4.676, 3.498, 19.86]]}, "structure_relaxed_in_r2scan": {"lattice_angstrom": [[6.291, 0.0, 0.0], [0.0, 10.195, 0.0], [-0.087, 3.37, 37.066]], "species": ["Nb", "Nb", "Nb", "Nb", "Nb", "Nb", "Nb", "Nb", "Ga", "Nb", "Nb", "Nb", "N", "N", "Ga", "Ga", "N", "N", "Nb", "N", "N", "Al", "Al", "N", "N", "Al", "Al", "Ga", "N", "N", "N", "N", "Ga", "Ga", "Ga", "N", "Al", "Al", "Al", "N", "Al", "N", "N", "N", "N", "N", "N", "Ga", "Ga", "Ga", "Ga", "Al", "N", "Al", "N", "Al", "N", "Al", "N", "Ga", "N", "Ga", "N", "Ga", "N", "Ga", "N", "Al", "N", "Al", "N", "Al", "N", "Al", "N", "Ga", "N", "Ga", "N", "Ga", "N", "Ga", "N", "Al", "N", "Al", "N", "Al", "N", "Al", "N", "Ga", "N", "Ga", "N", "Ga", "N", "Ga", "N", "Al", "N", "Al", "N", "Al", "N", "Al", "N", "Ga", "N", "Ga", "N", "Ga", "N", "Ga", "N", "Al", "N", "Al", "N", "Al", "N", "Al", "N", "Ga", "N", "Ga", "N", "Ga", "N", "Ga", "N", "Al", "Al", "Al", "Al", "N", "N", "N", "N", "Ga", "N", "N", "N", "N", "Ga", "Ga", "Ga", "Al", "N", "Al", "Al", "N", "N", "N", "Nb", "N", "N", "N", "Nb", "Ga", "Nb", "Nb", "N", "Nb", "Nb", "Nb", "Nb", "Nb", "Nb", "Nb", "Nb", "Nb", "Nb", "Nb", "Nb", "Nb", "Nb", "Nb", "Nb", "Nb", "Nb", "Nb", "Nb", "Nb", "Nb", "Nb", "Nb", "Nb", "Nb", "Nb", "Nb"], "cartesian_positions_angstrom": [[4.751, 3.224, -16.303], [1.557, 3.246, -16.147], [0.031, 8.273, -16.078], [3.185, 8.243, -16.086], [0.062, 1.254, -15.239], [3.224, 1.268, -15.166], [4.749, 6.09, -14.85], [1.583, 6.073, -14.783], [3.22, 3.9, -14.168], [1.649, 9.441, -14.094], [4.798, 9.606, -14.037], [6.114, 3.818, -13.886], [3.128, 5.656, -13.181], [0.041, 5.686, -13.156], [-0.028, 7.619, -13.164], [3.269, 7.589, -13.139], [0.167, 0.498, -13.121], [3.155, 0.482, -13.112], [1.684, 1.97, -12.901], [0.041, 3.218, -11.552], [3.04, 3.161, -11.407], [3.126, 5.046, -11.395], [0.017, 5.115, -11.339], [0.01, 8.275, -11.29], [3.16, 8.275, -11.289], [0.008, 10.161, -11.304], [3.194, 10.16, -11.29], [4.704, 2.548, -10.63], [4.71, 5.64, -10.458], [1.589, 0.618, -10.45], [1.582, 5.657, -10.425], [4.748, 0.585, -10.435], [1.586, 7.606, -10.418], [4.729, 7.596, -10.407], [1.535, 2.626, -10.337], [4.72, 3.187, -8.715], [4.714, 5.08, -8.644], [4.728, 10.209, -8.618], [1.573, 5.122, -8.604], [4.722, 8.311, -8.61], [1.579, 10.204, -8.615], [1.578, 8.31, -8.611], [1.552, 3.232, -8.563], [6.28, 5.683, -7.719], [3.154, 5.68, -7.716], [3.151, 0.587, -7.72], [0.007, 0.585, -7.714], [3.167, 2.548, -7.736], [6.254, 2.545, -7.716], [6.291, 7.645, -7.707], [3.153, 7.645, -7.707], [3.146, 0.011, -5.899], [3.146, 8.312, -5.898], [3.148, 5.104, -5.9], [3.151, 3.208, -5.916], [0.001, 0.008, -5.896], [0.001, 8.31, -5.897], [-0.003, 5.107, -5.901], [-0.008, 3.212, -5.905], [1.573, 7.647, -4.994], [1.573, 5.681, -4.994], [1.573, 2.55, -4.994], [1.573, 0.584, -4.994], [4.718, 7.647, -4.994], [4.718, 5.681, -4.994], [4.718, 2.55, -4.994], [4.718, 0.584, -4.994], [4.718, 0.012, -3.178], [4.718, 8.314, -3.178], [4.718, 5.109, -3.178], [4.718, 3.217, -3.178], [1.573, 0.012, -3.178], [1.573, 8.314, -3.178], [1.573, 5.109, -3.178], [1.573, 3.217, -3.178], [3.145, 7.647, -2.27], [3.145, 5.681, -2.27], [3.145, 2.55, -2.27], [3.145, 0.584, -2.27], [0.0, 7.647, -2.27], [0.0, 5.681, -2.27], [0.0, 2.55, -2.27], [0.0, 0.584, -2.27], [0.0, 0.012, -0.454], [0.0, 8.314, -0.454], [0.0, 5.109, -0.454], [0.0, 3.217, -0.454], [3.145, 0.012, -0.454], [3.145, 8.314, -0.454], [3.145, 5.109, -0.454], [3.145, 3.217, -0.454], [4.718, 7.647, 0.454], [4.718, 5.681, 0.454], [4.718, 2.55, 0.454], [4.718, 0.584, 0.454], [1.573, 7.647, 0.454], [1.573, 5.681, 0.454], [1.573, 2.55, 0.454], [1.573, 0.584, 0.454], [1.573, 0.012, 2.27], [1.573, 8.314, 2.27], [1.573, 5.109, 2.27], [1.573, 3.217, 2.27], [4.718, 0.012, 2.27], [4.718, 8.314, 2.27], [4.718, 5.109, 2.27], [4.718, 3.217, 2.27], [0.0, 7.647, 3.178], [0.0, 5.681, 3.178], [0.0, 2.55, 3.178], [0.0, 0.584, 3.178], [3.145, 7.647, 3.178], [3.145, 5.681, 3.178], [3.145, 2.55, 3.178], [3.145, 0.584, 3.178], [3.145, 0.012, 4.994], [3.145, 8.314, 4.994], [3.145, 5.109, 4.994], [3.145, 3.217, 4.994], [0.0, 0.012, 4.994], [0.0, 8.314, 4.994], [0.0, 5.109, 4.994], [0.0, 3.217, 4.994], [1.573, 7.65, 5.914], [1.574, 5.691, 5.893], [1.566, 2.553, 5.902], [1.572, 0.587, 5.895], [4.717, 7.646, 5.905], [4.717, 5.688, 5.896], [4.726, 2.556, 5.904], [4.72, 0.591, 5.893], [1.569, 10.2, 7.703], [4.723, 10.205, 7.699], [1.577, 5.122, 7.71], [4.711, 5.118, 7.717], [1.562, 3.231, 7.707], [4.734, 3.229, 7.714], [4.715, 8.312, 7.722], [1.57, 8.308, 7.743], [3.145, 2.544, 8.554], [3.145, 0.594, 8.569], [0.004, 0.639, 8.587], [6.291, 5.69, 8.602], [3.142, 5.674, 8.636], [6.276, 7.645, 8.65], [3.155, 7.644, 8.672], [0.006, 2.608, 8.69], [6.244, 0.153, 10.384], [3.137, 2.97, 10.387], [6.298, 5.129, 10.42], [3.174, 0.196, 10.403], [6.199, 8.453, 10.423], [3.212, 8.468, 10.443], [0.026, 3.229, 10.53], [3.112, 4.964, 10.737], [4.795, 5.864, 11.217], [1.463, 6.051, 11.221], [1.554, 0.384, 11.454], [1.552, 8.112, 11.536], [4.72, 7.91, 11.633], [4.635, 2.51, 11.936], [1.527, 2.538, 11.937], [3.049, 4.061, 12.62], [6.213, 0.239, 13.127], [3.058, 0.246, 13.194], [4.66, 5.417, 13.272], [1.613, 5.552, 13.308], [1.484, 8.395, 14.359], [6.224, 3.328, 14.329], [4.626, 8.288, 14.302], [3.09, 3.229, 14.506], [6.236, 6.399, 15.538], [3.086, 6.388, 15.56], [1.467, 1.251, 15.412], [4.663, 1.208, 15.414], [1.499, 4.358, 16.545], [4.664, 4.347, 16.531], [3.068, 9.512, 16.566], [6.195, 9.509, 16.561], [3.063, 2.346, 17.607], [6.21, 2.344, 17.634], [4.631, 7.495, 17.643], [1.491, 7.479, 17.694], [4.64, 0.379, 18.841], [1.491, 0.371, 18.824], [6.228, 5.443, 18.646], [3.074, 5.461, 18.715], [6.216, 8.558, 19.877], [3.052, 8.569, 19.899], [1.531, 3.414, 19.79], [4.646, 3.453, 19.782]]}}, {"contact_face": "(100)", "contact_strains_percent": [2.9, -4.8], "area_angstrom2": 64.1, "formula": "Al37Ga40N81Nb48", "electron_barrier_eV": 1.53, "hole_barrier_eV": 2.66, "interface_energy_J_per_m2": 0.37, "rough_electron_barrier_at_the_opposite_face_eV": 1.39, "k_mesh": [4, 4, 1], "largest_force_eV_per_angstrom": 0.056, "relaxation_settled": true, "thickest_mixed_layer_angstrom": 0.2, "contact_atoms": 48, "contact_atoms_over_3.6_angstrom_from_the_semiconductors": 24, "structure_from_the_learned_potential": {"lattice_angstrom": [[6.291, 0.0, 0.0], [0.0, 10.195, 0.0], [1.709, -0.927, 40.245]], "species": ["Nb", "Nb", "Nb", "Nb", "Nb", "Nb", "Nb", "Nb", "Nb", "Nb", "Nb", "Nb", "N", "N", "Ga", "Ga", "Ga", "Ga", "N", "N", "Al", "Al", "N", "N", "N", "N", "Al", "Al", "N", "N", "Ga", "Ga", "Ga", "Ga", "N", "N", "Al", "Al", "N", "N", "N", "N", "Al", "Al", "N", "N", "Ga", "N", "Ga", "N", "Ga", "Ga", "Al", "N", "Al", "N", "Al", "N", "Al", "N", "Ga", "N", "Ga", "N", "Ga", "N", "Ga", "N", "Al", "N", "Al", "N", "Al", "N", "Al", "N", "Ga", "N", "Ga", "N", "Ga", "N", "Ga", "N", "Al", "N", "Al", "N", "Al", "N", "Al", "N", "Ga", "N", "Ga", "N", "Ga", "N", "Ga", "N", "Al", "N", "Al", "N", "Al", "N", "Al", "N", "Ga", "N", "Ga", "N", "Ga", "N", "Ga", "N", "Al", "N", "Al", "N", "Al", "N", "Al", "N", "Ga", "N", "Ga", "N", "Ga", "N", "Ga", "N", "Al", "Al", "N", "N", "Al", "Al", "N", "N", "N", "Ga", "Ga", "Ga", "Ga", "N", "N", "N", "Al", "N", "N", "N", "N", "Al", "Al", "Al", "N", "Ga", "Ga", "Ga", "Ga", "N", "N", "N", "Al", "N", "N", "N", "Nb", "Nb", "N", "Nb", "N", "Nb", "Nb", "Nb", "Nb", "Nb", "Nb", "Nb", "Nb", "Nb", "Nb", "Nb", "Nb", "Nb", "Nb", "Nb", "Nb", "Nb", "Nb", "Nb", "Nb", "Nb", "Nb", "Nb", "Nb", "Nb", "Nb", "Nb", "Nb", "Nb", "Nb", "Nb", "Nb", "Nb"], "cartesian_positions_angstrom": [[3.142, 0.289, -16.221], [-0.003, 0.289, -16.221], [3.143, 7.14, -16.16], [6.288, 7.14, -16.161], [-0.002, 3.624, -16.111], [3.143, 3.624, -16.111], [4.718, 8.992, -14.507], [1.572, 8.992, -14.507], [4.718, 5.43, -14.426], [1.573, 5.43, -14.426], [1.572, 1.735, -14.4], [4.718, 1.735, -14.4], [0.0, 0.241, -13.713], [3.145, 0.241, -13.713], [3.15, 3.443, -13.154], [0.004, 3.443, -13.154], [3.148, 7.368, -13.146], [0.003, 7.368, -13.146], [3.146, 5.445, -12.913], [-0.0, 5.446, -12.913], [0.001, 10.143, -11.577], [3.146, 10.143, -11.578], [3.146, 8.258, -11.397], [0.001, 8.258, -11.398], [3.145, 3.251, -11.218], [-0.0, 3.252, -11.218], [3.146, 5.117, -11.079], [0.001, 5.117, -11.079], [1.573, 0.544, -10.652], [4.718, 0.544, -10.652], [4.718, 2.507, -10.444], [1.572, 2.507, -10.444], [1.573, 7.656, -10.42], [4.719, 7.656, -10.42], [1.573, 5.718, -10.292], [4.719, 5.718, -10.292], [4.719, 10.203, -8.697], [1.573, 10.203, -8.698], [1.573, 8.325, -8.637], [4.718, 8.325, -8.637], [1.572, 3.181, -8.621], [4.718, 3.181, -8.621], [4.719, 5.083, -8.517], [1.574, 5.083, -8.517], [6.291, 0.574, -7.788], [3.145, 0.574, -7.788], [6.291, 7.649, -7.71], [0.0, 5.68, -7.666], [3.146, 7.649, -7.71], [3.146, 5.679, -7.666], [3.145, 2.532, -7.71], [6.291, 2.532, -7.71], [3.146, 0.012, -5.914], [3.145, 8.316, -5.912], [3.146, 5.1, -5.864], [3.145, 3.205, -5.905], [0.001, 0.012, -5.914], [-0.0, 8.316, -5.912], [0.001, 5.1, -5.864], [-0.0, 3.205, -5.905], [1.573, 7.647, -4.994], [1.573, 5.681, -4.994], [1.573, 2.55, -4.994], [1.573, 0.584, -4.994], [4.718, 7.647, -4.994], [4.718, 5.681, -4.994], [4.718, 2.55, -4.994], [4.718, 0.584, -4.994], [4.718, 0.012, -3.178], [4.718, 8.314, -3.178], [4.718, 5.109, -3.178], [4.718, 3.217, -3.178], [1.573, 0.012, -3.178], [1.573, 8.314, -3.178], [1.573, 5.109, -3.178], [1.573, 3.217, -3.178], [3.145, 7.647, -2.27], [3.145, 5.681, -2.27], [3.145, 2.55, -2.27], [3.145, 0.584, -2.27], [0.0, 7.647, -2.27], [0.0, 5.681, -2.27], [0.0, 2.55, -2.27], [0.0, 0.584, -2.27], [0.0, 0.012, -0.454], [0.0, 8.314, -0.454], [0.0, 5.109, -0.454], [0.0, 3.217, -0.454], [3.145, 0.012, -0.454], [3.145, 8.314, -0.454], [3.145, 5.109, -0.454], [3.145, 3.217, -0.454], [4.718, 7.647, 0.454], [4.718, 5.681, 0.454], [4.718, 2.55, 0.454], [4.718, 0.584, 0.454], [1.573, 7.647, 0.454], [1.573, 5.681, 0.454], [1.573, 2.55, 0.454], [1.573, 0.584, 0.454], [1.573, 0.012, 2.27], [1.573, 8.314, 2.27], [1.573, 5.109, 2.27], [1.573, 3.217, 2.27], [4.718, 0.012, 2.27], [4.718, 8.314, 2.27], [4.718, 5.109, 2.27], [4.718, 3.217, 2.27], [0.0, 7.647, 3.178], [0.0, 5.681, 3.178], [0.0, 2.55, 3.178], [0.0, 0.584, 3.178], [3.145, 7.647, 3.178], [3.145, 5.681, 3.178], [3.145, 2.55, 3.178], [3.145, 0.584, 3.178], [3.145, 0.012, 4.994], [3.145, 8.314, 4.994], [3.145, 5.109, 4.994], [3.145, 3.217, 4.994], [0.0, 0.012, 4.994], [0.0, 8.314, 4.994], [0.0, 5.109, 4.994], [0.0, 3.217, 4.994], [1.574, 7.645, 5.89], [1.574, 5.683, 5.918], [1.576, 2.553, 5.889], [1.579, 0.588, 5.903], [4.715, 7.645, 5.889], [4.718, 5.684, 5.917], [4.717, 2.553, 5.886], [4.71, 0.588, 5.898], [4.697, 10.207, 7.698], [1.586, 10.21, 7.706], [4.717, 3.216, 7.707], [1.589, 3.213, 7.714], [4.72, 5.106, 7.734], [1.585, 5.104, 7.738], [4.702, 8.311, 7.72], [1.567, 8.313, 7.721], [6.281, 0.591, 8.556], [6.278, 7.605, 8.572], [0.004, 2.564, 8.586], [3.157, 2.552, 8.608], [3.132, 7.641, 8.617], [0.007, 5.668, 8.65], [3.148, 0.588, 8.674], [3.154, 5.68, 8.678], [6.275, 10.119, 10.277], [0.009, 3.251, 10.384], [6.252, 8.269, 10.406], [3.179, 3.221, 10.45], [3.095, 8.342, 10.46], [3.138, 10.226, 10.509], [0.018, 5.14, 10.505], [3.178, 5.134, 10.53], [1.458, 0.528, 11.283], [1.584, 2.605, 11.309], [1.517, 7.632, 11.309], [4.664, 7.666, 11.304], [4.745, 2.566, 11.352], [4.833, 0.492, 11.368], [1.602, 5.73, 11.405], [4.749, 5.762, 11.41], [0.135, 1.006, 12.648], [3.297, 7.742, 13.379], [0.2, 7.616, 13.387], [3.281, 4.379, 13.689], [4.842, 6.003, 13.635], [1.651, 5.874, 13.643], [0.144, 4.395, 13.712], [4.524, 9.708, 13.728], [3.238, 1.125, 13.786], [1.655, 9.314, 13.833], [4.885, 2.988, 14.023], [1.86, 2.793, 14.011], [0.078, 7.77, 15.531], [3.257, 7.78, 15.551], [0.101, 0.954, 15.591], [0.148, 4.518, 15.864], [3.247, 0.995, 15.855], [3.273, 4.527, 15.878], [4.836, 6.19, 17.36], [4.873, 2.721, 17.404], [4.841, 9.506, 17.271], [1.698, 6.174, 17.37], [1.679, 2.712, 17.399], [1.633, 9.484, 17.263], [3.26, 7.843, 19.004], [3.276, 4.439, 19.121], [3.265, 1.039, 19.039], [0.114, 7.846, 18.979], [0.131, 4.427, 19.098], [0.118, 1.034, 19.028], [1.694, 9.548, 20.682], [1.703, 6.139, 20.733], [1.702, 2.746, 20.769], [4.843, 9.547, 20.685], [4.847, 6.14, 20.734], [4.851, 2.746, 20.768], [0.132, 1.06, 22.439], [0.13, 7.847, 22.392], [0.134, 4.444, 22.481], [3.277, 1.061, 22.439], [3.275, 7.846, 22.395], [3.28, 4.445, 22.484]]}, "structure_relaxed_in_r2scan": {"lattice_angstrom": [[6.291, 0.0, 0.0], [0.0, 10.195, 0.0], [1.636, -0.96, 39.971]], "species": ["Nb", "Nb", "Nb", "Nb", "Nb", "Nb", "Nb", "Nb", "Nb", "Nb", "Nb", "Nb", "N", "N", "Ga", "Ga", "Ga", "Ga", "N", "N", "Al", "Al", "N", "N", "N", "N", "Al", "Al", "N", "N", "Ga", "Ga", "Ga", "Ga", "N", "N", "Al", "Al", "N", "N", "N", "N", "Al", "Al", "N", "N", "Ga", "N", "Ga", "N", "Ga", "Ga", "Al", "N", "Al", "N", "Al", "N", "Al", "N", "Ga", "N", "Ga", "N", "Ga", "N", "Ga", "N", "Al", "N", "Al", "N", "Al", "N", "Al", "N", "Ga", "N", "Ga", "N", "Ga", "N", "Ga", "N", "Al", "N", "Al", "N", "Al", "N", "Al", "N", "Ga", "N", "Ga", "N", "Ga", "N", "Ga", "N", "Al", "N", "Al", "N", "Al", "N", "Al", "N", "Ga", "N", "Ga", "N", "Ga", "N", "Ga", "N", "Al", "N", "Al", "N", "Al", "N", "Al", "N", "Ga", "N", "Ga", "N", "Ga", "N", "Ga", "N", "Al", "Al", "N", "N", "Al", "Al", "N", "N", "N", "Ga", "Ga", "Ga", "Ga", "N", "N", "N", "Al", "N", "N", "N", "N", "Al", "Al", "Al", "N", "Ga", "Ga", "Ga", "Ga", "N", "N", "N", "Al", "N", "N", "N", "Nb", "Nb", "N", "Nb", "N", "Nb", "Nb", "Nb", "Nb", "Nb", "Nb", "Nb", "Nb", "Nb", "Nb", "Nb", "Nb", "Nb", "Nb", "Nb", "Nb", "Nb", "Nb", "Nb", "Nb", "Nb", "Nb", "Nb", "Nb", "Nb", "Nb", "Nb", "Nb", "Nb", "Nb", "Nb", "Nb", "Nb"], "cartesian_positions_angstrom": [[3.144, 0.311, -16.225], [0.007, 0.312, -16.224], [3.147, 7.154, -16.127], [6.29, 7.155, -16.125], [-0.004, 3.64, -16.048], [3.151, 3.641, -16.05], [4.717, 9.019, -14.504], [1.572, 9.025, -14.506], [4.716, 5.436, -14.436], [1.571, 5.404, -14.437], [1.572, 1.734, -14.394], [4.718, 1.73, -14.392], [-0.0, 0.257, -13.687], [3.146, 0.257, -13.688], [3.144, 3.472, -13.161], [-0.002, 3.472, -13.161], [3.144, 7.371, -13.162], [-0.001, 7.371, -13.162], [3.144, 5.469, -12.884], [0.002, 5.469, -12.883], [0.0, 10.155, -11.595], [3.145, 10.155, -11.595], [3.145, 8.266, -11.397], [0.001, 8.266, -11.397], [3.146, 3.267, -11.21], [-0.001, 3.267, -11.21], [3.146, 5.13, -11.073], [0.0, 5.13, -11.073], [1.573, 0.552, -10.636], [4.718, 0.552, -10.636], [4.718, 2.517, -10.456], [1.573, 2.517, -10.458], [1.573, 7.67, -10.438], [4.718, 7.671, -10.439], [1.573, 5.735, -10.274], [4.718, 5.735, -10.275], [4.718, 10.209, -8.72], [1.573, 10.21, -8.72], [1.573, 8.331, -8.631], [4.718, 8.331, -8.632], [1.573, 3.19, -8.611], [4.718, 3.19, -8.61], [4.718, 5.092, -8.521], [1.573, 5.092, -8.52], [6.291, 0.58, -7.784], [3.146, 0.58, -7.784], [6.291, 7.656, -7.721], [0.0, 5.687, -7.656], [3.146, 7.656, -7.721], [3.146, 5.687, -7.656], [3.145, 2.537, -7.716], [6.291, 2.537, -7.716], [3.145, 0.012, -5.93], [3.145, 8.314, -5.906], [3.145, 5.101, -5.87], [3.145, 3.206, -5.898], [-0.0, 0.012, -5.93], [-0.0, 8.314, -5.906], [-0.0, 5.101, -5.87], [0.0, 3.206, -5.898], [1.573, 7.647, -4.994], [1.573, 5.681, -4.994], [1.573, 2.55, -4.994], [1.573, 0.584, -4.994], [4.718, 7.647, -4.994], [4.718, 5.681, -4.994], [4.718, 2.55, -4.994], [4.718, 0.584, -4.994], [4.718, 0.012, -3.178], [4.718, 8.314, -3.178], [4.718, 5.109, -3.178], [4.718, 3.217, -3.178], [1.573, 0.012, -3.178], [1.573, 8.314, -3.178], [1.573, 5.109, -3.178], [1.573, 3.217, -3.178], [3.145, 7.647, -2.27], [3.145, 5.681, -2.27], [3.145, 2.55, -2.27], [3.145, 0.584, -2.27], [0.0, 7.647, -2.27], [0.0, 5.681, -2.27], [0.0, 2.55, -2.27], [0.0, 0.584, -2.27], [0.0, 0.012, -0.454], [0.0, 8.314, -0.454], [0.0, 5.109, -0.454], [0.0, 3.217, -0.454], [3.145, 0.012, -0.454], [3.145, 8.314, -0.454], [3.145, 5.109, -0.454], [3.145, 3.217, -0.454], [4.718, 7.647, 0.454], [4.718, 5.681, 0.454], [4.718, 2.55, 0.454], [4.718, 0.584, 0.454], [1.573, 7.647, 0.454], [1.573, 5.681, 0.454], [1.573, 2.55, 0.454], [1.573, 0.584, 0.454], [1.573, 0.012, 2.27], [1.573, 8.314, 2.27], [1.573, 5.109, 2.27], [1.573, 3.217, 2.27], [4.718, 0.012, 2.27], [4.718, 8.314, 2.27], [4.718, 5.109, 2.27], [4.718, 3.217, 2.27], [0.0, 7.647, 3.178], [0.0, 5.681, 3.178], [0.0, 2.55, 3.178], [0.0, 0.584, 3.178], [3.145, 7.647, 3.178], [3.145, 5.681, 3.178], [3.145, 2.55, 3.178], [3.145, 0.584, 3.178], [3.145, 0.012, 4.994], [3.145, 8.314, 4.994], [3.145, 5.109, 4.994], [3.145, 3.217, 4.994], [0.0, 0.012, 4.994], [0.0, 8.314, 4.994], [0.0, 5.109, 4.994], [0.0, 3.217, 4.994], [1.576, 7.65, 5.911], [1.574, 5.688, 5.9], [1.575, 2.549, 5.896], [1.579, 0.584, 5.907], [4.716, 7.65, 5.911], [4.718, 5.688, 5.9], [4.717, 2.549, 5.896], [4.713, 0.584, 5.908], [4.709, 10.21, 7.729], [1.593, 10.21, 7.729], [4.719, 3.21, 7.703], [1.584, 3.21, 7.702], [4.719, 5.106, 7.716], [1.582, 5.106, 7.717], [4.72, 8.316, 7.74], [1.583, 8.316, 7.74], [6.297, 0.582, 8.596], [6.297, 7.615, 8.619], [0.006, 2.554, 8.611], [3.151, 2.545, 8.615], [3.152, 7.661, 8.665], [0.006, 5.682, 8.604], [3.151, 0.584, 8.696], [3.151, 5.703, 8.624], [6.301, 10.088, 10.337], [0.012, 3.276, 10.369], [6.302, 8.237, 10.467], [3.157, 3.267, 10.396], [3.157, 8.337, 10.518], [3.157, 10.238, 10.573], [0.009, 5.156, 10.443], [3.157, 5.162, 10.452], [1.459, 0.48, 11.398], [1.612, 2.779, 11.4], [1.589, 7.671, 11.407], [4.726, 7.669, 11.408], [4.702, 2.775, 11.399], [4.855, 0.483, 11.394], [1.584, 5.73, 11.326], [4.728, 5.73, 11.328], [0.013, 1.277, 12.511], [4.752, 7.798, 13.452], [1.589, 7.797, 13.452], [3.166, 4.342, 13.635], [4.747, 5.702, 13.528], [1.589, 5.7, 13.517], [0.022, 4.299, 13.704], [4.508, 9.893, 13.641], [3.166, 1.343, 13.695], [1.823, 9.896, 13.632], [4.661, 2.846, 14.061], [1.668, 2.848, 14.061], [0.028, 7.791, 15.074], [3.172, 7.801, 15.13], [0.026, 0.934, 15.444], [0.026, 4.513, 15.849], [3.167, 1.015, 15.845], [3.175, 4.551, 15.849], [4.763, 6.238, 17.152], [4.775, 2.719, 17.335], [4.788, 9.437, 17.041], [1.604, 6.235, 17.153], [1.589, 2.728, 17.336], [1.576, 9.431, 17.04], [3.198, 7.853, 18.762], [3.196, 4.492, 18.991], [3.197, 1.0, 18.904], [0.051, 7.848, 18.719], [0.052, 4.43, 18.953], [0.051, 1.009, 18.822], [1.637, 9.543, 20.443], [1.636, 6.179, 20.51], [1.639, 2.74, 20.605], [4.78, 9.542, 20.445], [4.777, 6.175, 20.505], [4.776, 2.743, 20.604], [0.066, 1.072, 22.215], [0.066, 7.843, 22.129], [0.066, 4.447, 22.269], [3.212, 1.097, 22.191], [3.212, 7.816, 22.143], [3.21, 4.441, 22.292]]}}], "notes_on_the_results": {"notes": ["in cells 3 and 4 one or more of the contact's atoms have at least four N neighbours, as in their nitride, which the mixed layer's thickness can miss; the barrier is that of this reacted interface", "in 2 of its 4 cells the two crystals have mixed, so the interface isn't abrupt: the barrier there is that of the mixed layer found, and not of the contact's own crystal and face, and the interface energy includes the heat of that reaction, as far as this thin cell and short search let it go", "the search could add or remove atoms at the chemical potentials given, as if from a reservoir, and the interface energy includes what that gained; had the two crystals been their only source, with pure elements left over or the alloy's proportions shifted, the same cells would give 0.73 J/m², or less if those elements reacted in turn"]}, "run_times": ["structure search with the learned potential PET-MAD, 4 runs (191 to 206 atoms): 457 to 1,031 s each on 16 vCPUs (AMD EPYC, Intel Xeon).", "r²SCAN relaxation in our DFT code, 4 runs (191 to 206 atoms): 409 to 585 s each on 16 vCPUs (AMD EPYC, Intel Xeon).", "r²SCAN single point in our DFT code (198 atoms): 1,397 s on 16 vCPUs (AMD EPYC).", "r²SCAN single point in our DFT code, 3 runs (191 to 206 atoms): 266 to 291 s each on 16 vCPUs (AMD EPYC, Intel Xeon)."]}